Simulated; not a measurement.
{"formula": "Y2ScZn", "space_group": "Imm2", "property": "plasma frequency and Fermi velocity", "method": {"name": "r²SCAN", "program": "The DFT code and BoltzTraP2 26.3.1", "known_error": "In our tests on 28 metals, its plasma frequencies missed the measured ones by 13% in the median and were mostly too high, most of all in the magnets Fe and FeSn, at 1.7 and 2.6 times the measured."}, "notes": ["BoltzTraP2 interpolated the bands from 2236 irreducible k-points. The sums over the Fermi surface are at 300 K, without spin–orbit coupling. The plasma frequency is Drude's, unscreened. All electrons are taken to have one mean free path λ, which isn't calculated. Correlations that make electrons heavier are left out."], "values": {"plasma_frequency_eV": 2.29, "rms_fermi_velocity_1e5_m_per_s": 2.35, "resistivity_times_mean_free_path_1e-16_ohm_m2": 24.7, "lowest_plasma_frequency_eV": 1.61, "highest_plasma_frequency_eV": 3.0, "resistivity_times_mean_free_path_along_best_axis_1e-16_ohm_m2": 16.9, "resistivity_times_mean_free_path_along_worst_axis_1e-16_ohm_m2": 38.0}, "structure": {"cell": {"a": 3.604, "b": 5.133, "c": 11.134}, "sites": [["Y", "2a", 0, 0, 0], ["Y", "2b", 0, 0.5, 0.2137], ["Sc", "2a", 0, 0, 0.4209], ["Zn", "2b", 0, 0.5, 0.7269]], "relaxed_in": "r²SCAN", "starting_structure": "a calculated one from the Alexandria database"}, "ground_state": {"method": "r²SCAN", "program": "dft", "energy_above_hull_meV_per_atom": 46, "magnetic_order": "none"}, "notes_on_the_results": {"notes": ["The plasma frequency is 3.00 eV along a, 2.05 along b and 1.61 along c, with a root mean square of 2.29. On their own k-mesh, these sums have 0.94 states per eV and atom at the Fermi level.", "The resistivity times λ is 16.9 × 10⁻¹⁶ Ω m² along a, 27.8 along b and 38.0 along c, with a harmonic mean of 24.7."]}, "run_times": {"this_property": ["r²SCAN single point with band energies, 5 runs (4 atoms, 480 k-points): from 18 s (bands at 162 k-points) to 30 s (bands at 320 k-points) on 4 vCPUs (AMD EPYC), summing to 2.1 min.", "r²SCAN single point with band energies, 2 runs (4 atoms, 480 k-points): 9 s (bands at 903 k-points) and 23 s (bands at 2,236 k-points) on 16 vCPUs (AMD EPYC).", "BoltzTraP2, band interpolation and Boltzmann transport, 4 runs (4 atoms): from 3 s (4 bands, 162 irreducible k-points) to 24 s (5 bands, 2,236 irreducible k-points) on 4 vCPUs (Intel Xeon), summing to 36 s.", "Together these used 19 vCPU-minutes."]}}